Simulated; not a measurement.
{"formula": "Nb2O5", "space_group": "C2/m", "property": "surface energy and band edges", "of": {"face": "(0 0 1)", "termination": "O, with Nb at 1.77 Å beneath it as cut"}, "method": {"name": "r²SCAN on a slab, with HSE06 for the band edges that are marked so", "program": "dft", "known_error": "In our tests on ten faces, ionisation energies were on average 0.4 eV off in HSE06 and 0.8 in r²SCAN, and up to 1.1 and 1.7 too low (MgO), and seven faces' affinities 0.3 and 0.4 eV off on average, and up to 0.9 and 1.2; the surface energy is untested."}, "notes": ["The cut isn't flat, but goes round some atoms.", "The cut breaks 8.1 Nb–O (2.21 Å) bonds per nm², for the two new faces together.", "The slab is bare and stoichiometric. A learned potential (PET-OMat) chose its cut and starting positions, from which r²SCAN relaxed it, with its middle held. A reconstruction may have been missed.", "The remaining notes are on the crystal's structure and ground state.", "The gap in r²SCAN is typically 20 to 30% too narrow, by our tests."], "caution": "Some of these results are doubtful; see the notes after them.", "structure": {"cell": {"a": 12.895, "b": 3.824, "c": 3.983, "beta": 90.7}, "sites": [["Nb", "4i", 0.1464, 0, 0.0665], ["O", "2a", 0, 0, 0], ["O", "4i", 0.1488, 0, 0.5121], ["O", "4i", 0.3152, 0, 0.996]], "relaxed_in": "r²SCAN", "starting_structure": "a calculated one from the Materials Project", "slab": {"atoms": 42, "thickness_A": 23.9, "surface_cell": {"a": 3.82, "b": 6.72, "gamma": 73.5}}}, "values": {"surface_energy_J_per_m2": 0.63, "ionisation_energy_eV": 8.64, "electron_affinity_eV": 5.91, "ionisation_energy_hse06_eV": 9.42, "electron_affinity_hse06_eV": 5.7, "gap_at_face_eV": 2.73, "tensile_surface_stress_averaged_over_directions_N_per_m": 2.1, "outer_atoms_move_out_from_slab_middle_A": {"O": 0.13}}, "measured": ["Measured on Nb2O5 (phase not stated): electron affinity 4.33 eV.", "Measured on Nb2O5 (phase not stated): electron affinity 4.25 eV (from conduction band minimum versus vacuum).", "Measured on Nb2O5 (phase not stated): ionisation energy 7.79 eV."], "ground_state": {"method": "r²SCAN", "program": "dft", "energy_above_hull_meV_per_atom": 8, "magnetic_order": "none"}, "notes_on_the_results": {"notes": ["The surface stress isn't converged with thickness: a thinner slab gives 2.5 N/m.", "The remaining notes are on the crystal's structure and ground state.", "The crystal lies 8 meV per atom above another structure of this formula, a measured one (COD 1528678) in space group C2/c."]}, "run_times": {"this_property": ["The learned potential PET-OMat, first guess at the structure, which DFT may not use (7 atoms): 12 s on 4 vCPUs (Intel Xeon).", "The learned potential PET-OMat, screening and relaxations of candidate slabs, 3 runs (at most 128 atoms): from 42 s (1 face) to 5.1 min (14 faces) on 16 vCPUs (AMD EPYC), summing to 7.1 min.", "r²SCAN relaxation in a fixed cell, 6 runs (cell with vacuum): from 6 s (14 atoms, 25 k-points, 3 steps) to 2.0 min (35 atoms, 9 k-points, 14 steps) on 16 vCPUs, summing to 5.7 min.", "r²SCAN single point, 4 runs (cell with vacuum): from 10 s (28 atoms, 18 k-points) to 43 s (56 atoms, 12 k-points) on 16 vCPUs, summing to 1.8 min.", "r²SCAN single point, 8 runs: from 7 s (7 atoms, 126 k-points) to 45 s (35 atoms, 6 k-points, cell with vacuum) on 4 vCPUs (Intel Xeon), summing to 2.7 min.", "r²SCAN single point with band energies, 3 runs (cell with vacuum): from 13 s (21 atoms, 36 k-points, bands at 39 k-points) to 1.8 min (56 atoms, 12 k-points, bands at 29 k-points) on 16 vCPUs, summing to 2.7 min.", "r²SCAN single point with band energies, 2 runs (7 atoms, bands at 1 k-point): 5 s (100 k-points) and 5 s (72 k-points) on 4 vCPUs (Intel Xeon).", "HSE06 single point with band energies (7 atoms, 100 k-points, bands at 2 k-points): 15 s on 16 vCPUs (AMD EPYC).", "HSE06 single point, 3 runs (cell with vacuum): from 36 s (14 atoms, 16 k-points) to 12 min (35 atoms, 6 k-points) on 16 vCPUs, summing to 15 min.", "Together these used 8.9 vCPU-hours.", "These runs were for 3 cuts of its faces together."]}}